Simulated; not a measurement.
{"formula": "Bi2Te3", "space_group": "R-3m", "property": "a dopant's or impurity's charge states, levels and formation energy", "of": {"defect": "Er on Bi's site"}, "series": ["Guests on Bi's site in Bi2Te3 (R-3m)", "Er on Bi's site in different crystals"], "results": {"r²SCAN+rVV10": {"method": {"name": "r²SCAN+rVV10 supercell at one k-point, searched from several starting structures in PBEsol, corrected for its size, and set against HSE06's band edges, with the energies of the states that are stable or nearly so from a larger supercell of 95 atoms at four k-points, with the 4f electrons of Er held in the core, as many as Er³⁺ has", "program": "VASP 6.6.1 for the supercells and the alignment of the band edges, and our DFT code for the host's permittivities, gap in HSE06 and competing phases, with our own scripts for the search, the relaxations and the size correction", "known_error": "As it's run here, against 16 measured levels of s and p elements on a site (12 in Si or Ge), this method was 0.09 eV off on average, or 7% of the gap (34% at worst), where guessing mid-gap is 31% off. That passed our mark. It gave no value for 2 more. For impurities of all sorts it missed our pass mark in Ge, since it lacked over a fifth of the levels and it often mistook the change from one guest to another: 29 levels were 24% of the gap off on average, and mostly too high. The tests of the method as it's run here weren't blind: the calculation, and our rules for which values count, were refined after results on those cases had been seen, though nothing was fitted to them. Any level at which the 4f shell of Er gains or loses an electron is missing, and so is any charge that needs one. Formation energies were checked only for 8 interstitial 3d metals in Si, and were 0.43 eV (16%) from measured ones on average, and mostly too low.", "formation_energies": "They are VASP's, all raised by 0.01 eV, which is our DFT code's difference from it on single points at a charge of 0, each with its own elements. That is because VASP's PAW files here are lighter."}, "values": {"host_band_gap_in_HSE06_eV": 0.84, "stable_charges": [0], "transition_levels": [], "formation_energy_with_fermi_level_at_valence_band_top_eV": {"+2": -2.33, "0": -3.19}, "formation_energy_with_fermi_level_in_mid_gap_eV": -3.19, "growth_for_these_energies": {"chemical_potentials_from_elements_at_0_K_eV": {"Er": 0.0, "Bi": 0.0}}}, "bader_charges": {"method": "Bader's partition of r²SCAN+rVV10's density in our DFT code, on VASP's structures and spins, in units of e. They are usually much smaller than formal charges.", "by_the_cell's_charge": {"0": {"guest": 1.77, "atom_that_it_replaces": 0.75, "nearest_neighbours": [{"element": "Te", "count": 6, "mean_charge": -0.72, "in_the_perfect_crystal": -0.54}]}}}, "second_code": {"method": "Our DFT code repeated the stable states in r²SCAN+rVV10 as single points on VASP's structures and spins, with its own PAW files and its own energies of the elements. It then searched each for a lower electronic state, with the spin free and the atoms held. The structures, the band edges, any change in a larger supercell and any hydrogen-like estimate are taken from the first calculation, so those aren't checked.", "formation_energy_from_the_elements_in_mid_gap": {"VASP_eV": -3.2, "dft_eV": -3.19, "difference_as_percent": 0.3}, "search_by_charge": {"0": "It found no state more than 0.05 eV lower."}}}, "HSE06": {"method": {"name": "HSE06 supercell at one k-point, with the atoms relaxed from where r²SCAN+rVV10 left them after a search in PBEsol, and corrected for its size, with r²SCAN+rVV10's changes of energy in a larger supercell of 95 atoms at four k-points, with the 4f electrons of Er held in the core, as many as Er³⁺ has", "program": "Our DFT code, after the semilocal runs in VASP 6.6.1, with our own scripts for the search, the relaxations and the size correction", "known_error": "As it's run here, against 18 measured levels of s and p elements on a site (13 in Si or Ge), this method was 0.08 eV off on average, or 9% of the gap (36% at worst), and mostly too high, where guessing mid-gap is 32% off. That passed our mark. For impurities of all sorts it missed our pass mark in Ge, since it lacked over a fifth of the levels and it often mistook the change from one guest to another: 30 levels were 24% of the gap off on average, and mostly too high. The tests of the method as it's run here weren't blind: the calculation, and our rules for which values count, were refined after results on those cases had been seen, though nothing was fitted to them. Any level at which the 4f shell of Er gains or loses an electron is missing, and so is any charge that needs one."}, "values": {"host_band_gap_eV": 0.86, "stable_charges": [0], "transition_levels": []}}, "DD-RSH-CAM": {"method": {"name": "DD-RSH-CAM supercell at one k-point, with the atoms relaxed from where r²SCAN+rVV10 left them after a search in PBEsol, and corrected for its size, with r²SCAN+rVV10's changes of energy in a larger supercell of 95 atoms at four k-points, with the 4f electrons of Er held in the core, as many as Er³⁺ has", "program": "Our DFT code, after the semilocal runs in VASP 6.6.1, with our own scripts for the search, the relaxations and the size correction", "known_error": "As it's run here, against 16 measured levels of s and p elements on a site (13 in Si or Ge), this method was 0.10 eV off on average, or 10% of the gap (42% at worst), and mostly too high, where guessing mid-gap is 31% off. That passed our mark. It gave no value for 2 more. For impurities of all sorts it missed our pass mark in Ge, since it lacked over a fifth of the levels and it often mistook the change from one guest to another: 30 levels were 23% of the gap off on average, and mostly too high. The tests of the method as it's run here weren't blind: the calculation, and our rules for which values count, were refined after results on those cases had been seen, though nothing was fitted to them. Any level at which the 4f shell of Er gains or loses an electron is missing, and so is any charge that needs one."}, "values": {"host_band_gap_eV": 0.7, "stable_charges": [0], "transition_levels": []}}}, "agreement": "The functionals r²SCAN+rVV10, HSE06 and DD-RSH-CAM agree that this defect stays neutral, with no donor or acceptor level. These results aren't independent: the hybrids start from r²SCAN+rVV10's structures and spins, or from each other's, and try no other charge, and r²SCAN+rVV10 takes HSE06's band edges.", "formation_energy_from_the_elements_in_mid_gap": {"about": "The guest comes from its element at 0 K, and any atom that it replaces returns to its own, so no compound limits their chemical potentials. The Fermi level is in the middle of HSE06's gap, and each method has its own lowest charge there. The elements have r²SCAN's structures and magnetic orders in each method, but for weak moments and moves worth under 0.05 eV, and any change that r²SCAN found in a larger supercell is added in each. Unless it's noted otherwise, the r²SCAN and rev-vdW-DF2 values are VASP's, shifted by our DFT code's difference from it on single points in r²SCAN. The HSE06 value comes from the same code and supercells as its levels, with no dispersion forces. The rev-vdW-DF2 value comes from single points in VASP on r²SCAN's structures and spins, at each charge within 0.5 eV of the lowest in r²SCAN. HSE06's and rev-vdW-DF2's formation energies haven't been checked against measurements. The 4f electrons of Er are held in the core, in the metal too, which may move all these values alike by some tenths of an eV.", "r²SCAN+rVV10": {"program": "VASP, shifted towards our DFT code", "charge": 0, "energy_eV": -3.19}, "HSE06": {"program": "our DFT code", "charge": 0, "energy_eV": -3.32, "by_charge_with_fermi_level_at_valence_band_top_eV": {"0": -3.32}}, "rev-vdW-DF2": {"program": "VASP, shifted towards our DFT code", "charge": 0, "energy_eV": -2.6}, "agreement": {"on_the_sign": "they agree", "spread_eV": 0.72, "spread_as_percent_of_the_mean_size": 24}}, "explaining_quantities": {"about": "These are for the first supercell, and the charges that came out stable, except those whose energy is only an estimate. Each functional relaxes from the last one's structure, and stops once it's predicted to gain under 8 meV more (16 in r²SCAN, after its first step), so distances may be a few hundredths of an Å off its own minimum, or still the last one's. One k-point can split bonds that should be equal, by as much as 6% for a soft centre in a narrow gap, and so a splitting of that size doesn't show a real distortion. A guest's move off its site may be false too. Orbitals are Kohn–Sham ones at the supercell's one k-point, which misses the band edges, and count from that functional's own valence-band top with no correction for the cell's charge, so they aren't transition levels. The nearest atoms needn't all be bonded.", "host_band_edges_on_r²SCAN+rVV10's_structure_with_the_mean_potentials_aligned": {"r²SCAN+rVV10": {"valence_band_top_eV": 0.0, "conduction_band_bottom_eV": 0.66}, "HSE06": {"valence_band_top_eV": -0.18, "conduction_band_bottom_eV": 0.66}}, "host_static_permittivity_in_r²SCAN_principal_values": [23.5, 102.9, 102.9], "r²SCAN+rVV10": {"moments_and_shares": "within VASP's atomic spheres", "nearest_atoms_of_the_replaced_atom_Å": {"Te": [3.05, 3.08, 3.11, 3.25, 3.27, 3.28]}, "by_charge": {"0": {"no_atom_moved_in_this_functional": true, "nearest_atoms_Å": {"Te": [3.05, 3.05, 3.08, 3.09, 3.1, 3.1]}, "guest_off_its_site_Å": 0.18, "largest_move_of_a_host_atom_Å": 0.18, "the_cell's_moment_μB": 0, "highest_filled_orbital": {"eV": -0.32, "percent_on_the_guest": 2}, "lowest_empty_orbital": {"eV": 1.17, "percent_on_the_guest": 2}}}}, "HSE06": {"moments_and_shares": "Hirshfeld's and Voronoi's, in our DFT code", "nearest_atoms_of_the_replaced_atom_Å": {"Te": [3.05, 3.07, 3.09, 3.25, 3.27, 3.27]}, "by_charge": {"0": {"nearest_atoms_Å": {"Te": [3.09, 3.09, 3.1, 3.11, 3.11, 3.12]}, "guest_off_its_site_Å": 0.17, "largest_move_of_a_host_atom_Å": 0.12, "the_cell's_moment_μB": 0, "highest_filled_orbital": {"eV": -0.3, "percent_on_the_guest": 1}, "lowest_empty_orbital": {"eV": 1.46, "percent_on_the_guest": 1}}}}, "DD-RSH-CAM": {"moments_and_shares": "Hirshfeld's and Voronoi's, in our DFT code", "nearest_atoms_of_the_replaced_atom_Å": {"Te": [3.05, 3.08, 3.11, 3.25, 3.27, 3.28]}, "by_charge": {"0": {"nearest_atoms_Å": {"Te": [3.1, 3.1, 3.11, 3.12, 3.12, 3.13]}, "guest_off_its_site_Å": 0.16, "largest_move_of_a_host_atom_Å": 0.13, "the_cell's_moment_μB": 0, "highest_filled_orbital": {"eV": -0.33, "percent_on_the_guest": 1}, "lowest_empty_orbital": {"eV": 1.28, "percent_on_the_guest": 1}}}}}, "structure": {"host": {"relaxed_in": "r²SCAN+rVV10", "relaxed_by": "our DFT code", "cell": {"a": 4.395, "c": 31.38}, "sites": [["Bi", "6c", 0, 0, 0.3984], ["Te", "3a", 0, 0, 0], ["Te", "6c", 0, 0, 0.2137]], "starting_structure": "a measured one from the Crystallography Open Database"}, "defect_in_r²SCAN+rVV10": {"supercell_vectors_Å": [[-10.987, 3.806, 0.0], [-2.197, 6.344, -10.46], [-2.197, -8.881, -10.46]], "the_16_nearest_atoms_from_the_guest_by_charge_Å": {"0": [["Te", -2.13, -1.28, 1.77], ["Te", 2.1, -1.28, 1.81], ["Te", -0.01, 2.41, 1.91], ["Te", -2.14, 1.23, -1.87], ["Te", 2.15, 1.28, -1.82], ["Te", -0.03, -2.48, -1.86], ["Bi", 2.17, 3.77, 0.23], ["Bi", -2.18, 3.77, 0.22], ["Bi", -4.37, -0.02, 0.16], ["Bi", 4.37, -0.03, 0.19], ["Bi", 2.19, -3.81, 0.16], ["Bi", -2.2, -3.82, 0.16], ["Bi", 2.2, -1.28, -3.95], ["Bi", 0.0, 2.55, -3.94], ["Bi", -2.18, -1.26, -3.98], ["Te", 0.02, -2.48, 4.77]]}}}, "notes": {"on all the methods": ["Charges from +2 to −2 were calculated, in a supercell of 50 atoms whose images lie 11.6 Å apart. There, at one mean-value k-point, away from Γ, VASP relaxed 37 defect structures with PBEsol, and then, with r²SCAN+rVV10, the best at each charge that the defect held. A relaxation stops, often at its first step in the second functional, once it is predicted to gain under 4 meV more in the first or 8 meV in the second (16 after its first step), and that gain is counted. One that runs out of steps may have up to 50 meV left. The size correction (after Kumagai and Oba) uses a static permittivity of 23 to 103 by axis. Of the structures in PBEsol, 4 began from random distortions, at a charge of 0. Where PBEsol left other forms near the best there, the lowest few were relaxed in r²SCAN+rVV10 too. That stage found no clearly lower state that is counted.", "The 4f electrons of Er are held in the core, so any band edge, level or trapping that they would bring is left out.", "An electron that might trap itself beside it wasn't sought.", "Only the nearest neighbours are listed, so longer bonds may be left out.", "Every value leaves out spin–orbit coupling, which in r²SCAN+rVV10 narrows the host's gap by 0.60 eV (88%).", "The host was relaxed with its symmetry kept. On a coarser k-mesh that both codes took, VASP's gap with the supercell's PAW files differs from our DFT code's in HSE06 by −0.060 eV (−7.1%), and in DD-RSH-CAM by −0.023 eV (−3.4%). The conduction-band bottom is set by our DFT code's gap, so depths below it from VASP's cells would change by as much against VASP's own.", "DD-RSH-CAM's share of exact exchange comes from the electronic permittivity in r²SCAN, and wasn't made self-consistent. Fitted to the screening in the random-phase approximation on r²SCAN's bands, its inverse range is 1.16 Å⁻¹.", "Spin–orbit coupling closes the host's gap in r²SCAN, or nearly does, and may invert its bands, so that gap's change may understate how far the edges move.", "The search can still miss a lower structure. In 91 settled defects of a random sample, twelve further random starting structures at each charge that they held lowered the least energy at some Fermi level by over 0.1 eV in 11, in r²SCAN's first supercell. The median of those falls was 0.4 eV (17% of the gap), and the largest 1.9 eV. Counting unstable charges too, 27 of 424 states fell by over 0.1 eV. This record's values include no such further random structures.", "To scale any error here, 0.1 eV is 12% of this crystal's gap in HSE06. The tests and other runs of ours that the methods' notes cite mostly used earlier builds of the programs."], "on r²SCAN+rVV10": ["Aligned by the mean electrostatic potential, HSE06's valence-band top lies 0.18 eV below r²SCAN+rVV10's, and its conduction-band bottom level with r²SCAN+rVV10's, whose gap is 0.66 eV with the supercell's settings. Unless it is said below, a deep level stays put while those edges move, so its depth changes by that edge's shift.", "With r²SCAN+rVV10, VASP also relaxed the states that are stable or nearly so in a larger supercell, of 95 atoms whose images lie 15.2 Å apart, and corrected them likewise. That changed their energies by −0.25 eV at 0. In that cell they and the perfect crystal were last relaxed with four k-points in place of one, which by itself changed their energies by up to 0.20 eV. The results include those changes, while the structures are the first cell's. Any other charge takes the change of the nearest one that was repeated. Counting from the valence-band top, the first cell alone gave no level in the gap. A still larger cell might move the formation energy by up to as much again, either way.", "The defect is neutral at every Fermi level, with no level in the gap. No positive state was found to be stable in the gap (though the crossing (+2/0) lies only 0.43 eV inside the valence band).", "At a charge of 0, it has 6 Te at 3.05 to 3.10 Å, where Bi had 6 Te at 3.06 to 3.26 Å.", "The formation energies count from the elements at 0 K, and not from a real growth, since a compound that limits that is held out so that predictions can be checked on it. So they don't tell how readily the defect forms, and may be below zero."], "on HSE06": ["Our DFT code then relaxed the perfect cell and two of the defect's structures in HSE06, on the same lattice but without dispersion forces. The perfect cell's atoms moved by up to 0.03 Å, which gained 0.03 eV, and the defect's structures were given the same moves beforehand. The valence-band top and the gap of 0.86 eV are HSE06's by our DFT code for the crystal's own cell, whose atoms were relaxed likewise, but on a k-mesh and with its symmetry kept. That widened the gap by 0.02 eV.", "At each structure's end our DFT code searched for a lower electronic state, with the net spin free. The atoms were held in that search, so it can miss a state that is lower only once they have moved. For the states that count it found none more than 0.03 eV lower.", "With r²SCAN+rVV10, VASP also relaxed the states that are stable or nearly so in a larger supercell, of 95 atoms whose images lie 15.2 Å apart, and corrected them likewise. That changed their energies by −0.25 eV at 0. In that cell they and the perfect crystal were last relaxed with four k-points in place of one, which by itself changed their energies by up to 0.20 eV. HSE06 wasn't run in that cell, and its energies at those charges are given the same changes. Any other charge takes the change of the nearest one that was repeated.", "The defect is neutral at every Fermi level, with no level found in the gap. No positive state was found to be stable in the gap (though the crossing (+2/0) lies only 0.34 eV inside the valence band). No negative state was found to be stable in the gap.", "Counting from the valence-band top, the study from r²SCAN+rVV10's energies, in HSE06's gap of 0.84 eV on r²SCAN's structure, has no level in the gap.", "At a charge of 0, it has 6 Te at 3.09 to 3.12 Å, where Bi had 6 Te at 3.05 to 3.25 Å.", "At a charge of +2 it can rearrange, but the best such structure that was found misses being stable by 0.67 eV where it comes nearest: it has 6 Te at 2.98 to 3.14 Å, where Bi had 6 Te at 3.05 to 3.25 Å, and lies 0.5 Å off the site, and 2 Te atoms have moved 0.8 Å off their sites, and two Te have formed a bond of 2.78 Å.", "The defect's own relaxation in HSE06 gained 0.03 eV at +2 and 0.01 eV at 0."], "on DD-RSH-CAM": ["Our DFT code then relaxed the perfect cell and two of the defect's structures in DD-RSH-CAM, on the same lattice but without dispersion forces. The perfect cell's atoms hardly moved. The valence-band top and the gap of 0.70 eV are DD-RSH-CAM's by our DFT code for the crystal's own cell, whose atoms were relaxed likewise, but on a k-mesh and with its symmetry kept. That hardly changed the gap. DD-RSH-CAM's share of exact exchange falls from 100% at short range to 4% at long range, which is the inverse of the crystal's electronic permittivity, and is half way between at 0.4 Å.", "At each structure's end our DFT code searched for a lower electronic state, with the net spin free. The atoms were held in that search, so it can miss a state that is lower only once they have moved. For the states that count it found none more than 0.03 eV lower.", "With r²SCAN+rVV10, VASP also relaxed the states that are stable or nearly so in a larger supercell, of 95 atoms whose images lie 15.2 Å apart, and corrected them likewise. That changed their energies by −0.25 eV at 0. In that cell they and the perfect crystal were last relaxed with four k-points in place of one, which by itself changed their energies by up to 0.20 eV. DD-RSH-CAM wasn't run in that cell, and its energies at those charges are given the same changes. Any other charge takes the change of the nearest one that was repeated.", "The defect is neutral at every Fermi level, with no level found in the gap. No positive state was found to be stable in the gap (though the crossing (+2/0) lies only 0.49 eV inside the valence band). No negative state was found to be stable in the gap.", "Counting from the valence-band top, the study from r²SCAN+rVV10's energies, in HSE06's gap of 0.8 eV, has no level in the gap.", "At a charge of 0, it has 6 Te at 3.10 to 3.13 Å, where Bi had 6 Te at 3.06 to 3.26 Å.", "The defect's own relaxation in DD-RSH-CAM gained 0.02 eV at +2 and 0.01 eV at 0."]}, "run_times": ["HSE06 single point, with a search for lower states, in our DFT code (50 atoms): 909 s on 8 vCPUs (Intel Xeon).", "HSE06 relaxation, with a search for lower states, in our DFT code, 3 runs (50 atoms): 441 to 1,207 s each on 8 vCPUs (AMD EPYC, Intel Xeon).", "HSE06 band edges of the host in our DFT code, 2 runs (5 atoms): 11 to 25 s each on 16 vCPUs (AMD EPYC, Intel Xeon).", "HSE06 relaxation of the host's own cell in our DFT code (5 atoms): 56 s on 8 vCPUs (Intel Xeon).", "DD-RSH-CAM single point, with a search for lower states, in our DFT code (50 atoms): 632 s on 8 vCPUs (AMD EPYC).", "DD-RSH-CAM relaxation, with a search for lower states, in our DFT code, 3 runs (50 atoms): 433 to 872 s each on 8 vCPUs (Intel Xeon).", "DD-RSH-CAM band edges of the host in our DFT code (5 atoms): 15 s on 16 vCPUs (AMD EPYC).", "DD-RSH-CAM relaxation of the host's own cell in our DFT code (5 atoms): 15 s on 8 vCPUs (AMD EPYC).", "HSE06 single point of a reference in our DFT code, 2 runs (2 atoms): 21 to 33 s each on 8 vCPUs (AMD EPYC).", "r²SCAN+rVV10 single point, with a search for lower states, in our DFT code, 2 runs (50 atoms): 59 to 318 s each on 8 vCPUs (AMD EPYC, Intel Xeon).", "r²SCAN+rVV10 single point of a reference in our DFT code, 2 runs (2 atoms): 4 to 5 s each on 8 vCPUs (AMD EPYC)."]}